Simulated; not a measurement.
{"formula": "Au6ZnGa2", "space_group": "C2/m", "property": "orbital make-up of the electronic states", "method": {"name": "r²SCAN, with Löwdin's projections of the states", "program": "our DFT code", "known_error": "In our tests on 61 crystals, our DFT code and VASP agreed within 0.05 eV on a centre and 1 point on a share nine times in ten, but another choice of orbitals often changes a share by 10 to 60% of itself, and typically moves a centre by 0.1 eV, or by 0.3 for an early metal's d and 0.7 for a metal's p."}, "notes": ["Our DFT code projects the states on free atoms' orbitals, made orthogonal by Löwdin's method, and our own script averages over energy, so counts and shares are approximate.", "A shell's centre is the mean energy of the middle 80% of its filled states, over all its element's atoms, and its marks are the means around their 10% and 90% points. Its count includes its share of the bonds, so a formally empty shell has one too.", "In our tests against measurement (in arXiv:1505.05245 and arXiv:2007.11150), r²SCAN put the d states of Zn and Cd 1.6 to 3.2 eV too high.", "Energies are from the Fermi level, and states are counted down to −12 eV, or −17 for Zn 3d, Ga 4s and Ga 4p. A shell may have gaps between its marks, so its centre is a mean and needn't be a level. Weight in a distant band can pull a mark far out, and the centre too.", "Densities of states are of both spins, and are converged to about 5%, except beside narrow peaks and in dips. Those at the Fermi level are averaged over about 0.1 eV, so beside a steep edge they take in its tail.", "These states are calculated without spin–orbit coupling, which would split Au 5d."], "caution": "Some of these results are doubtful; see the notes after them.", "values": {"filled_shells": {"Au 5d": {"electrons_per_atom": 9.7, "centre_eV": -4.65, "lower_mark_eV": -6.4, "upper_mark_eV": -2.9}, "Zn 3d": {"electrons_per_atom": 10.0, "centre_eV": -7.75, "lower_mark_eV": -8.0, "upper_mark_eV": -6.8}, "Ga 4s": {"electrons_per_atom": 1.4, "centre_eV": -6.48, "lower_mark_eV": -9.6, "upper_mark_eV": -0.9}, "Ga 4p": {"electrons_per_atom": 2.3, "centre_eV": -4.19, "lower_mark_eV": -7.8, "upper_mark_eV": -0.7}}, "states_at_the_fermi_level_per_eV_per_atom": 0.27, "mean_states_per_eV_per_atom_in_ranges_from_the_fermi_level": {"−1.5 to 0 eV": 0.32, "−0.3 to 0 eV": 0.29, "0 to 0.3 eV": 0.28, "0 to 1.5 eV": 0.29}, "shares_at_the_fermi_level_percent": {"Ga 4p": 27, "Au 5d": 20, "Ga 4s": 11, "the rest": 42}, "states_at_the_fermi_level_per_eV_per_atom_of_its_element": {"Au 5d": 0.083, "Zn 3d": 0.007, "Ga 4s": 0.13, "Ga 4p": 0.33}}, "structure": {"cell": {"a": 11.65, "b": 4.609, "c": 7.49, "beta": 127.45}, "sites": [["Au", "4i", 0.1665, 0, 0.8498], ["Au", "4i", 0.2973, 0, 0.3346], ["Au", "4i", 0.4899, 0, 0.178], ["Zn", "2a", 0, 0, 0], ["Ga", "4i", 0.1269, 0, 0.4565]], "relaxed_in": "r²SCAN", "starting_structure": "a calculated one from the Alexandria database"}, "ground_state": {"method": "r²SCAN", "program": "our DFT code", "energy_above_hull_meV_per_atom": 58, "magnetic_order": "none"}, "notes_on_the_results": {"notes": ["Within 1.5 eV of the Fermi level the density of states, per eV and atom and averaged over about 0.1 eV, is highest (0.35) at −1.40 eV. Within 1.5 eV of the Fermi level it is lowest (0.27) at the upper end of that range.", "The rest of the states lies in shells that aren't named, such as most elements' outer s, or in no orbital, as between the atoms. At the Fermi level it is so large that the named shells are a poor description. Most metals' empty p shells aren't projected on, so their neighbours' counts and shares take in part of that weight."]}, "run_times": {"this_property": ["Our DFT code, r²SCAN single point with density of states (9 atoms, 9×9×9 k-mesh, 17×17×17 k-mesh for the density of states): 80 s on 16 vCPUs (AMD EPYC)."]}}